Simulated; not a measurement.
{"formula": "Cs3Ca2Cl6", "space_group": "I4/mmm", "property": "orbital make-up of the electronic states", "method": {"name": "r²SCAN+rVV10, with Löwdin's projections of the states", "program": "our DFT code", "known_error": "In our tests on 61 crystals, our DFT code and VASP agreed within 0.05 eV on a centre and 1 point on a share nine times in ten, but another choice of orbitals often changes a share by 10 to 60% of itself, and typically moves a centre by 0.1 eV, or by 0.3 for an early metal's d and 0.7 for a metal's p."}, "notes": ["Our DFT code projects the states on free atoms' orbitals, made orthogonal by Löwdin's method, and our own script averages over energy, so counts and shares are approximate.", "A shell's centre is the mean energy of the middle 80% of its filled states, over all its element's atoms, and its marks are the means around their 10% and 90% points. Its count includes its share of the bonds, so a formally empty shell has one too.", "Energies are from the valence-band top, and states are counted down to −17 eV. A shell may have gaps between its marks, so its centre is a mean and needn't be a level. Weight in a distant band can pull a mark far out, and the centre too.", "The shares of the highest filled and the lowest empty state are means over any states that are degenerate with them. Those within 0.3 eV can differ, since a flatter band nearby can outweigh that state.", "The empty d shell of Ca is projected on for the shares, and not for the counts.", "The empty d shell of Cs isn't projected on, so the other atoms' shares take in part of that weight.", "The d shell of Ca is wide enough to take in part of the neighbours' states, so its weight in the filled states can be too high.", "These states are calculated without spin–orbit coupling, which would split Cs 5p.", "The remaining notes are on the crystal's structure and ground state.", "r²SCAN+rVV10 can choose the wrong magnetic order, or give one to a crystal that really has none."], "caution": "Some of these results are doubtful; see the notes after them.", "structure": {"cell": {"a": 5.396, "c": 26.312}, "sites": [["Cs", "2a", 0, 0, 0], ["Cs", "4e", 0, 0, 0.1808], ["Ca", "4e", 0, 0, 0.4129], ["Cl", "4e", 0, 0, 0.3098], ["Cl", "8g", 0, 0.5, 0.0887]], "relaxed_in": "r²SCAN+rVV10", "starting_structure": "a calculated one from the Alexandria database"}, "values": {"filled_shells": {"Cs 5p": {"electrons_per_atom": 6.0, "centre_eV": -10.1, "lower_mark_eV": -10.2, "upper_mark_eV": -10.0}, "Cl 3p": {"electrons_per_atom": 5.8, "centre_eV": -5.18, "lower_mark_eV": -6.1, "upper_mark_eV": -4.4}}, "shares_within_0.3_eV_of_the_valence_band_top_percent": {"Ca 3d": 29, "Cl 3p": 6, "the rest": 65}, "shares_within_0.3_eV_of_the_conduction_band_bottom_percent": {"Ca 3d": 29, "Cl 3p": 4, "the rest": 67}, "shares_of_the_highest_filled_state_percent": {"Ca 3d": 25, "Cl 3p": 7, "the rest": 68}, "shares_of_the_lowest_empty_state_percent": {"Ca 3d": 28, "Cl 3p": 3, "the rest": 69}}, "ground_state": {"method": "r²SCAN+rVV10", "program": "our DFT code", "energy_above_hull_meV_per_atom": 53, "magnetic_order": "antiferromagnetic"}, "notes_on_the_results": {"notes": ["The highest energy at which Cs 5p holds most of the states is −9.94 eV, and the next band begins 3.10 eV above that.", "The rest of the states lies in shells that aren't named, such as most elements' outer s, or in no orbital, as between the atoms. At the valence-band top and conduction-band bottom it is so large that the named shells are a poor description. Most metals' empty p shells aren't projected on, so their neighbours' counts and shares take in part of that weight.", "The remaining notes are on the crystal's structure and ground state.", "Each spin is spread over several atoms or lies between them. The spin density's absolute value adds up to 0.94 μB per formula unit, and the moments within atomic spheres, without their signs, to 0.13. The state that counts as parallel spins has a net moment of 1.00 μB per formula unit."]}, "run_times": {"this_property": ["Our DFT code, r²SCAN+rVV10 single point with density of states, 2 runs (22 atoms, 75 k-points, 726-point k-mesh for the density of states, spin-polarised): 3.5 to 4.5 min each on 16 vCPUs (Intel Xeon).", "Of these, the runs added for the analysis of the shells (methods run: r²SCAN+rVV10) used 72 vCPU-minutes.", "Of these, the runs added for the analysis of the band edges (methods run: r²SCAN+rVV10) used 57 vCPU-minutes.", "A calculation may also rest on runs that weren't added for it."]}}